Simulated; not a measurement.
{"formula": "Ga2Sn2S5", "space_group": "Pna2_1", "property": "a calculation that gave no result", "of": "relaxed structure and ground state", "method": {"name": "HSE06", "program": "VASP 6.6.1", "in_general": "The crystal is relaxed with density functional theory in VASP, a plane-wave PAW code, using HSE06, a hybrid functional with a quarter of exact exchange at short range, with spin. DFT starts from a learned potential's guess (PET-MAD or PET-OMat) where that lies near the starting structure, and from the starting structure too where the guess goes far. A few collinear magnetic orders are tried wherever a moment survives, and the relaxation keeps the starting symmetry unless such an order lowers it. All this is at 0 K, for perfectly ordered crystals, without zero-point energy, spin–orbit coupling, a Hubbard U or long-range dispersion forces. VASP gives the energies, forces and stresses, and our own optimiser moves the atoms and the cell, with the stress corrected for the finite cutoff."}, "notes": ["Its times may leave out other runs that it had begun."], "structure": {"relaxed_in": null, "starting_structure": "a measured one from the Crystallography Open Database", "before_relaxation": {"space_group": "Pna2_1", "cell": {"a": 12.41, "b": 6.22, "c": 10.88}, "sites": [["Ga", "4a", 0.1804, 0.145, 0], ["Ga", "4a", 0.2321, 0.6374, 0.1695], ["Sn", "4a", 0.0212, 0.4455, 0.527], ["Sn", "4a", 0.0452, 0.0508, 0.3004], ["S", "4a", 0.0031, 0.138, 0.0578], ["S", "4a", 0.0595, 0.6377, 0.246], ["S", "4a", 0.1711, 0.964, 0.8156], ["S", "4a", 0.2142, 0.4879, 0.6471], ["S", "4a", 0.2271, 0.4934, 0.9778]]}}, "notes_on_the_results": {"notes": ["The electrons did not reach self-consistency."]}, "run_times": {"this_calculation": ["The learned potential PET-MAD, first guess at the structure, which DFT may not use (36 atoms): 17 s on 4 vCPUs (AMD EPYC).", "VASP, r²SCAN single point, with its SCF unconverged, 2 runs (36 atoms, 8 k-points, spin-polarised, light settings): 72 to 92 min each on 16 vCPUs (AMD EPYC).", "VASP, check of an input that wasn't run, unfinished: 1 s on 16 vCPUs (AMD EPYC).", "Together these used 44 vCPU-hours."]}}